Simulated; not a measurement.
{"formula": "K4LaNp3S8", "space_group": "R-3m", "property": "Bader charges", "method": {"name": "r²SCAN+rVV10, with Bader's analysis of the density", "program": "our DFT code", "known_error": "In our tests on over 100 crystals, our DFT code's and VASP's mean charges of an element differed by 0.01 e in the median, and by about 0.3 e at most, in perchlorates, where our DFT code's match a calculation with all the electrons."}, "notes": ["A Bader charge is not an oxidation state: in a salt it's usually smaller, and in an alloy it also counts how the atoms share the space.", "Our own script averages the atoms' charges, and gives any maximum of the density on a bond between two like atoms of a non-metal or metalloid to those atoms.", "The values leave out spin–orbit coupling.", "The remaining notes are on the crystal's structure and ground state.", "A partly filled 5f shell has several states in r²SCAN, and a calculation can end in one that is up to 0.1 eV per atom above the lowest, with another gap and another ranking of the magnetic orders.", "The ground state's moments on neptunium are the spins alone, without the orbital moments that spin–orbit coupling brings. The real moments on neptunium, and their order, may be quite different, or they may vanish.", "r²SCAN puts the filled 5f levels of neptunium too high and the empty ones too low, so the real gap may be much wider than r²SCAN's.", "The ground state's two gaps alone don't show whether spin–orbit coupling has inverted the bands.", "With spin–orbit coupling a gap in r²SCAN+rVV10 is usually too narrow, unless the bands are inverted, so it needn't be nearer the real one than the gap without.", "r²SCAN+rVV10 can choose the wrong magnetic order, or give one to a crystal that really has none."], "caution": "The crystal's structure or ground state is in some doubt; see the notes after the results.", "structure": {"cell": {"a": 8.361, "c": 21.747}, "sites": [["K", "3a", 0, 0, 0], ["K", "9e", 0.5, 0, 0], ["La", "3b", 0, 0, 0.5], ["Np", "9d", 0.5, 0, 0.5], ["S", "6c", 0, 0, 0.2353], ["S", "18h", 0.164, 0.836, 0.0967]], "relaxed_in": "r²SCAN+rVV10", "starting_structure": "a calculated one from the Alexandria database"}, "values": {"mean_charges_e": {"K": 0.8, "La": 1.89, "Np": 1.88, "S": -1.34}, "mean_basin_volumes_Å3": {"K": 21.1, "La": 21.1, "Np": 21.5, "S": 33.6}}, "ground_state": {"method": "r²SCAN+rVV10", "program": "our DFT code", "energy_above_hull_meV_per_atom": 0, "magnetic_order": "ferromagnetic", "kind_of_order_is_decided_in_this_method": false}, "notes_on_the_results": {"notes": ["The remaining notes are on the crystal's structure and ground state.", "The magnetic order is undecided, since the lowest states are too close to rank with confidence.", "The gap depends on the order: in r²SCAN+rVV10 and on the same k-points, another state, with opposed spins and no net moment, has a gap that is 0.15 eV wider."]}, "run_times": {"this_property": ["Our DFT code, r²SCAN+rVV10 single point with Bader charges (16 atoms, 98 k-points, spin-polarised): 74 s on 16 vCPUs (Intel Xeon)."]}}